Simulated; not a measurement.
{"formula": "SrCo2Al9", "space_group": "P6/mmm", "property": "optical response and colour of a metal", "method": {"name": "r²SCAN", "program": "dft", "known_error": "In our tests on 21 metals, its reflectance near 633 nm missed the measured one by 4 percentage points in the median, but by 19 to 28 in copper, TiN and AuAl₂, and in an earlier test by 38 in VN."}, "notes": ["The spectrum is that of independent particles, without local fields or spin–orbit coupling. The free electrons' damping isn't calculated, but taken as 0.1 eV. The transitions between bands are smeared by 0.1 eV, and their lifetimes, which would smooth peaks and dips, are left out.", "A reflectance is a flat surface's at normal incidence, and the colour is that of its mirror reflection in daylight. They and ε are means over polarisations. The film is free-standing and has that mean ε, and the sunlight is AM1.5G. The sphere is far smaller than the wavelength, and a value for a range is a mean over photon energy. The dip is the lowest clear local minimum from 390 to 750 nm, and its place is only rough.", "The lowest plasmon is taken as the first energy at which ε₁ rises through zero with an ε₂ under 2, or under 5 if that zero is sharp. The strongest peak of energy loss can lie far higher. Over 8 eV ε₁ often grazes zero, so the plasmon can be many eV wide, and another zero could have counted. Its energy hasn't been tested against measurement."], "values": {"unscreened_plasma_energy_of_free_electrons_eV": 3.32, "least_unscreened_plasma_energy_over_polarisations_eV": 2.92, "polarisation_of_plasmon_and_onset": "along c", "lowest_plasmon_eV": 15.08, "interband_onset_eV": null, "reflectance_percent": {"450 nm": 56, "550 nm": 60, "633 nm": 59, "650 nm": 59}, "permittivity_at_633_nm": {"ε1": 6.6, "ε2": 36}, "dip_in_reflectance": {"wavelength_nm": 410, "reflectance_percent": 55}, "interband_ε2": {"0.5 eV": 4.5, "0.75 eV": 7.2, "1 eV": 18, "1.25 eV": 23, "1.5 eV": 24, "2 eV": 34, "3 eV": 21, "5 eV": 6.8}, "colour_CIELAB": {"L*": 82, "a*": -2, "b*": 3, "C*": 4}, "sunlight_absorbed_by_an_opaque_piece_percent": 45, "daylight_through_a_10_nm_film_percent": 14, "width_of_hyperbolic_range_eV": 0.12, "absorption_of_a_small_sphere_in_water_um2_per_um3": {"400 to 700 nm": 9.8, "700 to 1350 nm": 2.7}, "mean_interband_ε2_from_800_to_2500_nm": 16}, "structure": {"cell": {"a": 7.85, "c": 3.899}, "sites": [["Sr", "1a", 0, 0, 0], ["Co", "2c", "1/3", "2/3", 0], ["Al", "3f", 0.5, 0, 0], ["Al", "6m", 0.2152, 0.4304, 0.5]], "relaxed_in": "r²SCAN", "starting_structure": "a calculated one from the Materials Project"}, "ground_state": {"method": "r²SCAN", "program": "dft", "energy_above_hull_meV_per_atom": 0, "magnetic_order": "none"}, "notes_on_the_results": {"notes": ["The free electrons' plasma energy is 3.32 eV (2.9 across c and 4.0 along c). The plasmon is given for light polarised along c, where the crystal conducts best. That polarisation's ε₁ first rises through zero at 0.78 eV, but with an ε₂ of 6.2 that is too damped to count as a plasmon. The lowest zero that is sharp, or has little loss, is the plasmon at 15.08 eV.", "Up to 8 eV, the mean ε₂ of the transitions between bands has a local peak of 39 at 1.9 eV. For light polarised along c, the ε₂ of the transitions between bands is already over 1 at 0.3 eV, the lowest energy that is looked at, so no onset is given. A clear window, in which it stays under 1 just above the plasmon, is looked for only where the plasmon lies under 5 eV.", "At 633 nm, by axis, ε is 3.2 + 45i across c and 13 + 18i along c. Depending on the polarisation, it reflects 65% across c and 47% along c, a contrast of 17 points by the unrounded values.", "The absorption of a small sphere of it in water has no strong, clear peak between 0.5 and 5 eV, but rises to 67 μm² per μm³ by 5 eV. The sphere's plasmon needs ε₁ near −3.5 and a small ε₂.", "From 0.58 eV to 0.70 eV the crystal is hyperbolic: ε₁ is negative for one polarisation and positive for another, and in both larger in size than ε₂. The loss matters least at 0.64 eV, where ε is 17 + 11i across c and −14 + 8.2i along c. Its lower end is set by the positive ε₁, where ε is 11 + 11i across c. Its upper end is set by the negative ε₁, where ε is −6.5 + 6.9i along c."]}, "run_times": {"this_property": ["r²SCAN single point with independent-particle optics (12 atoms, 396 k-points, 77 empty bands): 9.0 min on 4 vCPUs (Intel Xeon)."]}}